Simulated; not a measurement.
{"material": "amorphous Ge₄₃Si₁₇Se₄₀", "nominal_atomic_percent": {"Ge": 43.0, "Se": 40.0, "Si": 17.0}, "how_its_cells_were_made": "A learned potential (a NEP) cooled 6 melts of about 100 atoms (starting temperature 1200 K) at 0.7 K/ps, under 0.3 GPa, and another, PET-MAD, annealed them. VASP, in r²SCAN+rVV10 without spin, then relaxed each glass's atoms and volume at 0 K. The melts were cooled under a load, which was chosen to bring six trial glasses near their measured densities. So fast a quench leaves more disorder than a real glass has, and the composition may really crystallise or unmix.", "cell": "Number 5 of 6. One cell's values scatter about the glass's.", "atoms_in_the_cell": {"Ge": 43, "Se": 40, "Si": 17}, "structure": {"method": "A learned potential's quench, last relaxed in r²SCAN+rVV10 by our DFT code.", "cubic_cell_side_angstrom": 13.681, "positions_angstrom": {"Ge": [[7.35, 5.27, 6.92], [11.22, 4.58, 0.23], [12.45, 2.75, 3.76], [0.08, 12.46, 4.85], [0.04, 8.79, 9.44], [11.43, 0.38, 4.11], [2.42, 0.59, 2.65], [4.68, 10.85, 0.6], [8.82, 4.65, 3.4], [1.08, 9.27, 7.12], [8.68, 7.24, 7.89], [5.14, 9.0, 6.63], [1.21, 2.7, 2.93], [7.23, 1.82, 8.26], [5.65, 5.49, 5.14], [11.61, 7.52, 2.89], [0.65, 13.47, 12.18], [4.36, 1.01, 1.25], [2.0, 13.04, 6.27], [6.16, 3.36, 12.77], [2.21, 10.76, 1.37], [3.77, 5.61, 1.23], [7.63, 1.66, 5.78], [10.01, 12.3, 8.79], [2.54, 11.18, 7.77], [7.68, 9.98, 11.9], [11.94, 12.82, 2.0], [2.35, 7.67, 5.75], [2.26, 5.42, 9.67], [5.9, 7.04, 1.27], [11.31, 4.94, 2.72], [8.89, 0.66, 9.82], [5.62, 3.16, 1.6], [10.19, 10.93, 1.7], [0.79, 12.42, 2.52], [6.68, 9.34, 0.69], [8.62, 0.5, 3.72], [12.16, 0.17, 13.47], [11.29, 2.38, 12.67], [3.69, 0.09, 4.71], [9.17, 11.54, 13.22], [7.03, 6.55, 3.41], [7.91, 10.35, 2.68]], "Se": [[8.96, 3.77, 5.72], [4.9, 10.67, 8.54], [1.55, 12.14, 9.75], [5.07, 2.06, 5.44], [6.62, 4.01, 8.84], [2.28, 8.52, 10.56], [9.94, 8.93, 11.22], [2.74, 4.35, 7.49], [9.21, 6.09, 13.63], [1.5, 1.24, 7.6], [0.71, 3.34, 0.59], [11.05, 10.29, 5.41], [11.25, 8.89, 0.97], [8.06, 2.58, 2.21], [10.65, 6.73, 6.47], [6.83, 6.83, 11.25], [8.09, 12.46, 7.01], [7.25, 12.63, 10.58], [3.51, 8.5, 3.76], [1.87, 7.0, 0.61], [7.62, 9.12, 6.43], [12.6, 6.24, 12.72], [7.8, 13.54, 0.14], [0.81, 11.02, 13.0], [0.43, 6.47, 5.0], [1.33, 3.02, 10.63], [3.95, 4.64, 12.42], [3.27, 0.91, 12.68], [2.67, 4.4, 3.81], [5.07, 0.67, 8.37], [11.9, 12.99, 7.19], [13.54, 6.25, 8.95], [11.85, 1.75, 9.35], [5.0, 7.19, 8.35], [4.4, 11.31, 11.92], [9.09, 2.27, 11.66], [12.53, 3.27, 6.13], [5.08, 11.84, 4.68], [10.96, 12.49, 11.88], [10.0, 5.36, 9.97]], "Si": [[6.83, 12.44, 3.3], [6.91, 5.63, 13.26], [3.9, 6.11, 6.69], [13.67, 8.3, 3.69], [6.37, 12.51, 8.48], [8.12, 8.55, 4.25], [12.19, 5.45, 10.63], [4.85, 3.67, 3.82], [2.35, 3.0, 12.74], [2.33, 10.62, 11.28], [10.34, 8.2, 4.78], [13.38, 10.1, 5.24], [9.1, 6.91, 11.41], [12.68, 3.21, 10.85], [1.8, 8.55, 2.24], [12.91, 1.36, 7.36], [5.9, 12.85, 1.22]]}}, "density": {"method": "The volume that VASP's r²SCAN+rVV10 gave after the learned potential's quench.", "known_error": "It was about 4% under the measured density in 32 chalcogenide glasses and films.", "g_per_cm3": 4.38}, "thermal_conductivity": {"method": "Calculated by the harmonic theory of Allen and Feldman, in r²SCAN+rVV10 without spin, by our plane-wave PAW DFT code. That relaxed the cell's atoms again at its volume, to 0.003 eV/Å, and found its force constants by perturbation theory, at 300 eV and Γ. They were interpolated to 4×4×4 wavevectors, with the long-ranged forces of the Born charges. A mode's diffusivity sums its couplings to the others by the heat flux, and we gave that sum's delta function a Gaussian's standard deviation of 0.5 meV, which is four spacings of the lower half of the modes. The modes have Bose–Einstein statistics, and the structure is frozen at every temperature. Anharmonicity, the long free paths of sound waves, any electrons' heat and a film's interfaces are left out.", "known_error": "It usually reads low, and it failed its check on changes. For about 35 chalcogenide glasses and films at room temperature, it gave a median of about 0.75 of the measured value, and 0.6 to 1.15 for eight in ten. Most bulk selenides read about 0.7, as did Ge₂Sb₂Te₅, the best-measured film, while one laboratory's films and two Te-rich glasses mostly read high. It followed the changes among bulk Ge–Ga–Se glasses, but among like tellurides it did worse than assuming none. Other temperatures are unchecked, and many such glasses soften or crystallise below 600 K.", "at_300_k_w_per_m_k": 0.229, "along_x_y_and_z_at_300_k_w_per_m_k": [0.242, 0.248, 0.197], "by_temperature_w_per_m_k": {"100 K": 0.198, "150 K": 0.216, "200 K": 0.223, "250 K": 0.227, "300 K": 0.229, "400 K": 0.231, "500 K": 0.232, "600 K": 0.233}}, "dielectric_response": {"method": "Perturbation theory in r²SCAN+rVV10 by our DFT code, on one shifted k-point, with the ions' part from the harmonic modes at Γ. One soft mode can dominate that part in a cell.", "known_error": "These weren't checked against measurements, and defect levels in a quenched cell's gap can inflate them. In 99 chalcogenide cells the electronic constant was a median 6% above that of a method in VASP, and the static one 9%. In this cell, the program warned that the k-points may be too few for this response.", "electronic_dielectric_constant": 13.1, "static_dielectric_constant": 18.8, "mean_born_charges_e": {"Ge": 1.03, "Se": -1.82, "Si": 1.66}}, "run_times": ["r²SCAN+rVV10 relaxation, perturbation theory with a field and Allen–Feldman sums in our DFT code (100 atoms): 896 s on 16 vCPUs (AMD EPYC)."]}